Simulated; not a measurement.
{"series": "Exchange of X in AsX3 with NH3, in the gas", "what_changes": "the ligand X", "about": "These values are gathered from the members' own records, and the series may have further members that aren't given here. A pair of members is compared in the methods that have both. The methods disagree on it if two put it in opposite orders, each by more than any stated margin, and it's otherwise too close to tell if one is within that margin. Signs are counted likewise. A percentage is null where the mean size is within the margin. Agreement between methods doesn't show that they're right.", "quantities": [{"quantity": "the reaction's enthalpy at 298 K, in kJ/mol", "methods_and_checks": ["Single points, in Gaussian bases, on PBE0-D3(BJ) structures, with shared vibrational and spin–orbit terms. CCSD(T) is in a triple-zeta basis, with MP2's correction to quadruple zeta. A member may never have been made. The check that follows covers only the members that are marked as within it. On 30 measured exchange enthalpies (nearly all the mean, per ligand, of replacing all of a centre's halides, methyls or hydrides with HF or water), ωB97M-V is off by a mean of 5 kJ/mol (11%), and passes the marks that were set beforehand."], "members": [{"member": "AsH3 (X = H)", "ωB97M-V": 55.5, "PBE0-D3(BJ)": 58.1, "r²SCAN-D4": 54.9, "ωB97M(2)": 54.6, "CCSD(T)": 56.3}, {"member": "AsMe3 (X = Me)", "ωB97M-V": -8.1, "PBE0-D3(BJ)": -5.4, "r²SCAN-D4": -9.1, "ωB97M(2)": -8.4, "CCSD(T)": -5.5}, {"member": "AsEt3 (X = Et)", "ωB97M-V": -6.5, "PBE0-D3(BJ)": -3.8, "r²SCAN-D4": -7.5, "ωB97M(2)": -5.9, "CCSD(T)": -1.9}, {"member": "AsF3 (X = F)", "ωB97M-V": 44.9, "PBE0-D3(BJ)": 39.7, "r²SCAN-D4": 48.9, "ωB97M(2)": 44.4, "CCSD(T)": 37.7}, {"member": "AsCl3 (X = Cl)", "ωB97M-V": 31.9, "PBE0-D3(BJ)": 36.3, "r²SCAN-D4": 37.1, "ωB97M(2)": 29.6, "CCSD(T)": 28.9}, {"member": "AsBr3 (X = Br)", "ωB97M-V": 43.3, "PBE0-D3(BJ)": 51.3, "r²SCAN-D4": 50.3, "ωB97M(2)": 44.1, "CCSD(T)": 43.3}, {"member": "AsI3 (X = I)", "ωB97M-V": 56.8, "PBE0-D3(BJ)": 67.6, "r²SCAN-D4": 63.9, "ωB97M(2)": 60.5, "CCSD(T)": 61.7}, {"member": "As(NMe2)3 (X = NMe2, dimethylamido)", "ωB97M-V": 10.1, "PBE0-D3(BJ)": 8.2, "r²SCAN-D4": 8.7, "ωB97M(2)": 11.4, "CCSD(T)": 12.2}, {"member": "As(NEt2)3 (X = NEt2, diethylamido)", "ωB97M-V": 5.9, "PBE0-D3(BJ)": 2.6, "r²SCAN-D4": 1.4, "ωB97M(2)": 6.2, "CCSD(T)": 7.8}, {"member": "As(OMe)3 (X = OMe, methoxo)", "ωB97M-V": 25.3, "PBE0-D3(BJ)": 22.2, "r²SCAN-D4": 28.1, "ωB97M(2)": 27.5, "CCSD(T)": 25.8}, {"member": "As(OEt)3 (X = OEt, ethoxo)", "ωB97M-V": 28.2, "PBE0-D3(BJ)": 25.1, "r²SCAN-D4": 31.5, "ωB97M(2)": 31.2, "CCSD(T)": 29.7}, {"member": "As(OiPr)3 (X = OiPr, isopropoxo)", "ωB97M-V": 31.8, "PBE0-D3(BJ)": 28.3, "r²SCAN-D4": 33.1, "ωB97M(2)": 34.4, "CCSD(T)": 33.1}, {"member": "As(OtBu)3 (X = OtBu, tert-butoxo)", "ωB97M-V": 28.2, "PBE0-D3(BJ)": 22.8, "r²SCAN-D4": 26.6, "ωB97M(2)": 28.9, "CCSD(T)": 28.1}], "agreement": {"margin": 4.0, "all methods": {"on_each_member's_sign": {"agree": 11, "disagree": 0, "too_close_to_tell": 2}, "on_each_pair's_order": {"agree": 65, "disagree": 1, "too_close_to_tell": 12}}, "PBE0-D3(BJ) against ωB97M-V": {"on_each_member's_sign": {"agree": 11, "disagree": 0, "too_close_to_tell": 2}, "on_each_pair's_order": {"agree": 66, "disagree": 0, "too_close_to_tell": 12}, "mean_difference": 0.438, "mean_absolute_difference_as_percent_of_the_mean_size": 15.1, "mean_absolute_difference_in_changes_between_members_as_percent_of_their_mean_size": 23.7}, "r²SCAN-D4 against ωB97M-V": {"on_each_member's_sign": {"agree": 12, "disagree": 0, "too_close_to_tell": 1}, "on_each_pair's_order": {"agree": 67, "disagree": 0, "too_close_to_tell": 11}, "mean_difference": 1.58, "mean_absolute_difference_as_percent_of_the_mean_size": 10.8, "mean_absolute_difference_in_changes_between_members_as_percent_of_their_mean_size": 17.1}, "ωB97M(2) against ωB97M-V": {"on_each_member's_sign": {"agree": 13, "disagree": 0}, "on_each_pair's_order": {"agree": 66, "disagree": 0, "too_close_to_tell": 12}, "mean_difference": 0.862, "mean_absolute_difference_as_percent_of_the_mean_size": 5.1, "mean_absolute_difference_in_changes_between_members_as_percent_of_their_mean_size": 8.0}, "CCSD(T) against ωB97M-V": {"on_each_member's_sign": {"agree": 12, "disagree": 0, "too_close_to_tell": 1}, "on_each_pair's_order": {"agree": 66, "disagree": 0, "too_close_to_tell": 12}, "mean_difference": 0.762, "mean_absolute_difference_as_percent_of_the_mean_size": 8.1, "mean_absolute_difference_in_changes_between_members_as_percent_of_their_mean_size": 13.5}}}, {"quantity": "the saddle point's enthalpy over the separate reactants at 298 K, in kJ/mol", "methods_and_checks": ["Single points, in Gaussian bases, on PBE0-D3(BJ) structures, with shared vibrational and spin–orbit terms. CCSD(T) is in a triple-zeta basis, with MP2's correction to quadruple zeta. A member may never have been made. The check that follows covers only the members that are marked as within it. A check on 9 measured activation energies (of β-hydride elimination from alkyls of B, Al and Ga, and of the decay of SiH4, Si2H6 and GeH4) missed its marks, as only 5 gave a saddle in PBE0. With ωB97M-V added for such saddles, 9 of the same cases give one, and ωB97M-V is off by a mean of 10 kJ/mol (6.3%), and most on Si2H6, whose saddle lies under its products. Its changes between like molecules are 83% off, and too few are clear for a verdict. Any complex of the two reactants isn't calculated here. Where a Lewis acid meets a base such as NH3 or H2O, the barrier from their complex can be higher by 100 kJ/mol or more."], "members": [{"member": "AsH3 (X = H)", "ωB97M-V": 243.7, "PBE0-D3(BJ)": 226.3, "r²SCAN-D4": 227.3, "ωB97M(2)": 249.6, "CCSD(T)": 253.4}, {"member": "AsMe3 (X = Me)", "ωB97M-V": 255.9, "PBE0-D3(BJ)": 242.9, "r²SCAN-D4": 239.8, "ωB97M(2)": 261.9, "CCSD(T)": 263.4}, {"member": "AsEt3 (X = Et)", "ωB97M-V": 259.1, "PBE0-D3(BJ)": 245.9, "r²SCAN-D4": 242.1, "ωB97M(2)": 265.4, "CCSD(T)": 266.6}, {"member": "AsF3 (X = F)", "ωB97M-V": 55.8, "PBE0-D3(BJ)": 44.0, "r²SCAN-D4": 43.6, "ωB97M(2)": 59.9, "CCSD(T)": 60.4}, {"member": "AsCl3 (X = Cl)", "ωB97M-V": 33.4, "PBE0-D3(BJ)": 23.0, "r²SCAN-D4": 21.2, "ωB97M(2)": 33.5, "CCSD(T)": 33.5}, {"member": "AsBr3 (X = Br)", "note": "In enthalpy the saddle lies below the separate products, so parting those takes more than this barrier.", "ωB97M-V": 38.6, "PBE0-D3(BJ)": 31.0, "r²SCAN-D4": 28.9, "ωB97M(2)": 38.1, "CCSD(T)": 36.9}, {"member": "AsI3 (X = I)", "note": "In enthalpy the saddle lies below the separate products, so parting those takes more than this barrier.", "ωB97M-V": 55.2, "PBE0-D3(BJ)": 49.6, "r²SCAN-D4": 46.5, "ωB97M(2)": 55.7, "CCSD(T)": 56.0}, {"member": "As(NMe2)3 (X = NMe2, dimethylamido)", "ωB97M-V": 133.3, "PBE0-D3(BJ)": 121.6, "r²SCAN-D4": 115.0, "ωB97M(2)": 134.8, "CCSD(T)": 133.6}, {"member": "As(NEt2)3 (X = NEt2, diethylamido)", "ωB97M-V": 133.5, "PBE0-D3(BJ)": 122.3, "r²SCAN-D4": 114.3, "ωB97M(2)": 135.1}, {"member": "As(OMe)3 (X = OMe, methoxo)", "ωB97M-V": 129.0, "PBE0-D3(BJ)": 114.7, "r²SCAN-D4": 109.3, "ωB97M(2)": 132.5, "CCSD(T)": 133.2}, {"member": "As(OEt)3 (X = OEt, ethoxo)", "ωB97M-V": 92.1, "PBE0-D3(BJ)": 77.7, "r²SCAN-D4": 76.3, "ωB97M(2)": 95.7, "CCSD(T)": 96.4}, {"member": "As(OiPr)3 (X = OiPr, isopropoxo)", "ωB97M-V": 103.9, "PBE0-D3(BJ)": 89.6, "r²SCAN-D4": 87.3, "ωB97M(2)": 107.2, "CCSD(T)": 107.6}, {"member": "As(OtBu)3 (X = OtBu, tert-butoxo)", "ωB97M-V": 152.8, "PBE0-D3(BJ)": 139.9, "r²SCAN-D4": 135.6, "ωB97M(2)": 157.2}], "agreement": {"margin": 4.0, "all methods": {"on_each_member's_sign": {"agree": 13, "disagree": 0}, "on_each_pair's_order": {"agree": 72, "disagree": 1, "too_close_to_tell": 5}}, "PBE0-D3(BJ) against ωB97M-V": {"on_each_member's_sign": {"agree": 13, "disagree": 0}, "on_each_pair's_order": {"agree": 75, "disagree": 0, "too_close_to_tell": 3}, "mean_difference": -12.1, "mean_absolute_difference_as_percent_of_the_mean_size": 9.4, "mean_absolute_difference_in_changes_between_members_as_percent_of_their_mean_size": 3.7}, "r²SCAN-D4 against ωB97M-V": {"on_each_member's_sign": {"agree": 13, "disagree": 0}, "on_each_pair's_order": {"agree": 75, "disagree": 0, "too_close_to_tell": 3}, "mean_difference": -15.3, "mean_absolute_difference_as_percent_of_the_mean_size": 11.8, "mean_absolute_difference_in_changes_between_members_as_percent_of_their_mean_size": 4.3}, "ωB97M(2) against ωB97M-V": {"on_each_member's_sign": {"agree": 13, "disagree": 0}, "on_each_pair's_order": {"agree": 73, "disagree": 0, "too_close_to_tell": 5}, "mean_difference": 3.1, "mean_absolute_difference_as_percent_of_the_mean_size": 2.4, "mean_absolute_difference_in_changes_between_members_as_percent_of_their_mean_size": 2.9}, "CCSD(T) against ωB97M-V": {"on_each_member's_sign": {"agree": 11, "disagree": 0}, "on_each_pair's_order": {"agree": 51, "disagree": 0, "too_close_to_tell": 4}, "mean_difference": 3.73, "mean_absolute_difference_as_percent_of_the_mean_size": 3.2, "mean_absolute_difference_in_changes_between_members_as_percent_of_their_mean_size": 4.2}}}]}